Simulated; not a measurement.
{"formula": "K5In3F14", "space_group": "P4/mnc", "property": "electric field gradients and quadrupole couplings", "method": {"name": "r²SCAN", "program": "dft", "known_error": "In our tests on 74 crystals, 83 quadrupole couplings of various elements lay typically 10% from the measured ones, and within 25% four times in five, though small ones can be far off."}, "notes": ["The gradients are for atoms at rest. Vzz is the tensor's principal value of largest size. A coupling is the size of eQVzz/h, for the isotope's tabulated quadrupole moment Q (Stone, IAEA, INDC(NDS)-0833, 2021). A site's number counts its element's sites in the structure's order.", "Spin–orbit coupling is left out, which can move the gradients at and beside In. In our tests it moved some heavy elements' by next to nothing, and Bi's in Bi₂Se₃ by over half.", "The remaining notes are on the crystal's structure and ground state.", "The gap of a halide in r²SCAN is typically 25 to 35% too narrow, by our tests."], "values": {"sites": {"K1": {"Vzz_1e21_V_per_m2": 1.26, "asymmetry": 0.0, "isotope": "39K", "quadrupole_coupling_size_MHz": 1.84, "highest_NQR_line_MHz": 0.92}, "K2": {"Vzz_1e21_V_per_m2": 2.92, "asymmetry": 0.34, "isotope": "39K", "quadrupole_coupling_size_MHz": 4.26, "highest_NQR_line_MHz": 2.17}, "In1": {"Vzz_1e21_V_per_m2": -6.55, "asymmetry": 0.0, "Vzz_axis": "along c (towards a neighbouring F)", "isotope": "115In", "quadrupole_coupling_size_MHz": 122, "highest_NQR_line_MHz": 20.4}, "In2": {"Vzz_1e21_V_per_m2": 9.93, "asymmetry": 0.26, "Vzz_axis": "at right angles to c (towards a neighbouring F)", "isotope": "115In", "quadrupole_coupling_size_MHz": 185, "highest_NQR_line_MHz": 30.7}, "F1": {"Vzz_1e21_V_per_m2": 8.03, "asymmetry": 0.0}, "F2": {"Vzz_1e21_V_per_m2": 9.3, "asymmetry": 0.2}, "F3": {"Vzz_1e21_V_per_m2": 7.89, "asymmetry": 0.11}}}, "structure": {"cell": {"a": 7.885, "c": 11.924}, "sites": [["K", "2a", 0, 0, 0], ["K", "8g", 0.2133, 0.7133, 0.25], ["In", "2b", 0, 0, 0.5], ["In", "4c", 0, 0.5, 0], ["F", "4e", 0, 0, 0.3273], ["F", "8h", 0.2526, 0.5945, 0], ["F", "16i", 0.0489, 0.3185, 0.1198]], "relaxed_in": "r²SCAN", "starting_structure": "a measured one from the Crystallography Open Database"}, "ground_state": {"method": "r²SCAN", "program": "dft", "energy_above_hull_meV_per_atom": 3, "magnetic_order": "none"}, "notes_on_the_results": {"notes": ["By Löwdin's projections, In1's p orbital along the axis of Vzz holds 0.33 electrons, and the two across it 0.32 each on average; In2's p orbital along the axis of Vzz holds 0.32 electrons, and the two across it 0.34 each on average. These counts move charge from anions to cations, so they compare only between sites with like neighbours, and to about 0.03 electron. In our tests an imbalance of under 0.2 electron followed the gradient poorly."]}, "run_times": {"this_property": ["r²SCAN single point with electric field gradients (44 atoms, 64 k-points): 17 s on 16 vCPUs (AMD EPYC).", "r²SCAN single point (44 atoms, 64 k-points): 24 s on 16 vCPUs (AMD EPYC).", "Together these used 11 vCPU-minutes."]}}